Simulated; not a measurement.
{"formula": "NdB6", "space_group": "Pm-3m", "property": "relaxed structure and ground state", "method": {"name": "SCAN", "program": "VASP 6.6.1", "in_general": "The crystal is relaxed with density functional theory in VASP, a plane-wave PAW code, using SCAN, a meta-GGA functional, with spin. DFT starts from a learned potential's guess (PET-MAD or PET-OMat) where that lies near the starting structure, and from the starting structure too where the guess goes far. A few collinear magnetic orders are tried wherever a moment survives, and the relaxation keeps the starting symmetry unless such an order lowers it. All this is at 0 K, for perfectly ordered crystals, without zero-point energy, spin–orbit coupling, a Hubbard U or long-range dispersion forces. VASP gives the energies, forces and stresses, and our own optimiser moves the atoms and the cell, with the stress corrected for the finite cutoff.", "caveats": ["Holding 4f in the core can leave false steps in formation energy against La and Lu, which keep it in the valence. We haven't measured them in SCAN. A frozen 4f shell overstates the lanthanides' contraction. In our r²SCAN tests against measured cells, insulators' volumes were typically 2% too large with Pr or Nd and 1 to 2% too small with Dy to Tm, against 0.5% too large with Y, La or Lu.", "Our PAW files hold the 4f electrons of Nd in the core, as those of a trivalent ion, so its 4f moments and levels are left out unless a method treats that shell by name."]}, "notes": ["Nd is calculated as trivalent, with its 4f electrons held in the core, so their moment and levels are left out.", "Holding 4f in the core can leave false steps in formation energy against La and Lu, which keep it in the valence. We haven't measured them in SCAN. A frozen 4f shell overstates the lanthanides' contraction. In our r²SCAN tests against measured cells, insulators' volumes were typically 2% too large with Pr or Nd and 1 to 2% too small with Dy to Tm, against 0.5% too large with Y, La or Lu."], "structure": {"cell": {"a": 4.118}, "sites": [["Nd", "1a", 0, 0, 0], ["B", "6f", 0.1997, 0.5, 0.5]], "relaxed_in": "SCAN", "starting_structure": "a measured one from the Crystallography Open Database", "before_relaxation": {"space_group": "Pm-3m", "cell": {"a": 4.128}, "sites": [["Nd", "1a", 0, 0, 0], ["B", "6f", 0.207, 0.5, 0.5]]}}, "values": {"volume_Å3_per_atom": 9.97, "density_g_per_cm3": 4.97, "formation_energy_eV_per_atom": -0.518, "band_gap_eV": 0.0, "magnetic_order_without_4f_moments": "none"}, "measured": ["Measured at an unlisted temperature: a = 4.128 Å (Blum and Bertaut, Acta Crystallographica 7, 81, 1954; COD 2311004). The relaxed volume is 0.7% smaller. In the measured cell, the relaxed fractional coordinates put every atom within 0.03 Å of its measured place."], "notes_on_the_results": {"notes": ["Relaxed NdB₆: space group Pm-3m, 7 atoms in the primitive cell, 9.97 Å³ per atom, 4.97 g/cm³", "Neighbours: Nd has 24 B at 3.03 Å. B has 5 B (1 at 1.64 and 4 at 1.75 Å) and 4 Nd at 3.03 Å.", "Formation energy: −0.518 eV per atom, from double hcp Nd (space group P6_3/mmc) and α-rhombohedral B (space group R-3m).", "Magnetism: no moments survive from a start with parallel spins. Nd's 4f moment is left out, since its 4f electrons are held in the core.", "Band gap (SCAN): none, so it is a metal. The density of states at the Fermi level, averaged over about 0.1 eV, is 0.11 per eV per atom."]}, "run_times": {"this_calculation": ["VASP, SCAN single point, 2 runs (7 atoms): 29 s (5×5×5 k-mesh, spin-polarised, light settings) and 42 s (686 k-points) on 4 vCPUs (AMD EPYC).", "The learned potential PET-OMat, finite-difference Hessian to precondition DFT's relaxation (7 atoms): 13 s on 4 vCPUs (AMD EPYC).", "VASP, SCAN relaxation (7 atoms, 250 k-points, 3 steps): 75 s on 4 vCPUs (AMD EPYC).", "VASP, SCAN single point with band energies (7 atoms, 686 k-points, bands at 78 k-points): 62 s on 4 vCPUs (Intel Xeon).", "Together these used 15 vCPU-minutes."]}}